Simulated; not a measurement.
{"formula": "Ag2ZnSiTe4", "space_group": "I-4", "property": "point defect", "of": {"defect": "Zn vacancy"}, "method": {"name": "HSE06 supercell at one k-point, with the atoms held where r²SCAN+rVV10 left them after a search in PBEsol, and corrected for its size", "program": "VASP 6.6.1, with our DFT code for the band gap and the permittivities, and pydefect 0.10.1 for the correction"}, "notes": ["Charges from +2 to −2 were calculated, in a supercell of 48 atoms whose images lie 11.6 Å apart. There, at one mean-value k-point, away from Γ, VASP relaxed 20 defect structures with PBEsol, and then, with r²SCAN+rVV10, the best at each charge that the defect held. A relaxation stops, often at its first step in the second functional, once it is predicted to gain under 4 meV more in the first or 8 meV in the second, and that gain is counted. One that runs out of steps may have up to 50 meV left. The size correction (after Kumagai and Oba) uses a static permittivity of 11.1 to 11.2 by axis.", "At a charge of 0 or above, the vacancy's holes can bond the anions around it in many ways. So further starting structures brought those anions together, or moved one towards the empty site. The most promising new structures, if any, were also relaxed in r²SCAN+rVV10, and count where it finds them clearly lower. A still lower one isn't ruled out.", "The remaining notes are on the crystal's structure and ground state.", "r²SCAN+rVV10 puts Cu's and Ag's filled d levels too high, so such a compound's gap is typically 0.6 to 1.1 eV too narrow, and can close.", "With spin–orbit coupling a gap in r²SCAN+rVV10 is usually too narrow, so it needn't be nearer the real one than the gap without."], "caution": "Some of these results are doubtful; see the notes after them.", "structure": {"cell": {"a": 6.303, "c": 11.816}, "sites": [["Ag", "2a", 0, 0, 0], ["Ag", "2c", 0, 0.5, 0.25], ["Zn", "2b", 0, 0, 0.5], ["Si", "2d", 0, 0.5, 0.75], ["Te", "8g", 0.2243, 0.2593, 0.6269]], "relaxed_in": "r²SCAN+rVV10", "starting_structure": "a calculated one, made by putting other elements into a structure from the Materials Project or the Crystallography Open Database and relaxing it with the learned potential PET-OMat"}, "values": {"host_band_gap_eV": 1.56, "stable_charges": [0, -1, -2], "transition_levels": [{"charges": "0/-1", "above_valence_band_eV": null, "below_conduction_band_eV": null}, {"charges": "-1/-2", "above_valence_band_eV": null, "below_conduction_band_eV": null}]}, "ground_state": {"method": "r²SCAN+rVV10", "program": "our DFT code", "energy_above_hull_meV_per_atom": 1, "magnetic_order": "none"}, "notes_on_the_results": {"notes": ["VASP then ran HSE06 on four of the defect's structures and on the perfect cell, with the atoms held. Those are the states that were stable in r²SCAN or might become so, and the hybrid hasn't tested any other charge. The valence-band top is the perfect cell's highest level, moved by r²SCAN's step from its k-point to the true top, and the gap of 1.6 eV is HSE06's by our DFT code. These values leave out spin–orbit coupling, which narrows the ground state's gap by 0.18 eV.", "A carrier is widely spread in the hybrid. In so small a cell its exchange with itself and the size correction then make its level too deep, so that isn't settled. In our tests such acceptors came out 0.15 to 0.35 eV deeper than measured.", "As the Fermi level rises through the gap, the defect's charge goes from 0 to −1, then −2. (0/−1) isn't settled, and came out 0.04 eV above the valence-band top and 1.52 eV below the conduction-band bottom. (−1/−2) isn't settled, and came out 0.43 eV above the valence-band top and 1.13 eV below the conduction-band bottom. No positive state was found to be stable in the gap (though the crossing (+1/0) lies only 0.21 eV inside the valence band).", "Counting from the valence-band top, the study from r²SCAN+rVV10's energies, in the same gap, has (0/−1) not settled; (−1/−2) at 0.29 eV.", "At a charge of −2, its 4 nearest Te (at first 2.63 Å away) move about 0.25 Å inwards. At a charge of −1, with one unpaired electron and 37% of the atoms' spin on two Te, its 4 nearest Te (at first 2.63 Å away) move about 0.25 Å inwards. At a charge of 0, its 4 nearest Te (at first 2.63 Å away) move about 0.25 Å inwards.", "At a charge of 0 and −1 a carrier has a wide orbital, which in so small a cell gains up to 0.09 eV too much by exchange with itself, so it may be bound that much less."], "on_the_method": {"known_error": "This sort of defect wasn't checked systematically, but donors' levels deeper than 0.1 eV were 0.3 eV from measured ones on average, and anion vacancies' 0.5 eV."}}, "run_times": {"this_property": ["Our DFT code, r²SCAN single point (8 atoms, 36 k-points): 6 s on 4 vCPUs (Intel Xeon 6975P-C).", "Our DFT code, r²SCAN single point (8 atoms, 200 k-points): 9 s on 16 vCPUs (Intel Xeon).", "Our DFT code, r²SCAN single point with band energies, 2 runs (8 atoms, 36 k-points): 11 s (bands at 18 k-points) and 20 s (bands at 62 k-points) on 4 vCPUs (Intel Xeon Platinum 8488C).", "Our DFT code, HSE06 single point with band energies (8 atoms, 75 k-points, bands at 4 k-points): 2.1 min on 16 vCPUs (AMD EPYC).", "Our DFT code, r²SCAN single point with band energies (8 atoms, 75 k-points, bands at 4 k-points): 9 s on 4 vCPUs (AMD EPYC).", "Our DFT code, r²SCAN DFPT Γ-point phonons, permittivity and Born charges with their ground state (8 atoms, 5×5×5 k-mesh, 7×7×7 k-mesh for the density and further k-points of its own for the field's response): 2.8 min on 16 vCPUs (AMD EPYC).", "pydefect, finite-size charge corrections, 20 runs: 2 to 3 s each on 4 vCPUs (AMD EPYC), summing to 54 s.", "Its runs, timed or not, include those on the perfect crystal, and the semilocal search for the defect's structures."]}}